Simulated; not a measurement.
{"formula": "CuHg2GaSe4", "space_group": "I-42m", "property": "orbital make-up of the electronic states", "method": {"name": "r²SCAN+rVV10, with Löwdin's projections of the states", "program": "our DFT code", "known_error": "In our tests on 61 crystals, our DFT code and VASP agreed within 0.05 eV on a centre and 1 point on a share nine times in ten, but another choice of orbitals often changes a share by 10 to 60% of itself, and typically moves a centre by 0.1 eV, or by 0.3 for an early metal's d and 0.7 for a metal's p."}, "notes": ["Our DFT code projects the states on free atoms' orbitals, made orthogonal by Löwdin's method, and our own script averages over energy, so counts and shares are approximate.", "A shell's centre is the mean energy of the middle 80% of its filled states, over all its element's atoms, and its marks are the means around their 10% and 90% points. Its count includes its share of the bonds, so a formally empty shell has one too.", "Energies are from the Fermi level, and states are counted down to −12 eV, or −17 for Hg 5d, Ga 4s, Ga 4p and Se 4p. A shell may have gaps between its marks, so its centre is a mean and needn't be a level. Weight in a distant band can pull a mark far out, and the centre too.", "Densities of states are of both spins, and are converged to about 5%, except beside narrow peaks and in dips. Those at the Fermi level are averaged over about 0.1 eV, so beside a steep edge they take in its tail.", "The rest of the states lies in shells that aren't named, such as most elements' outer s, or in no orbital, as between the atoms. Most metals' empty p shells aren't projected on, so their neighbours' counts and shares take in part of that weight.", "These states are calculated without spin–orbit coupling, which would split Hg 5d and Se 4p.", "The remaining notes are on the crystal's structure and ground state.", "r²SCAN+rVV10 puts Cu's and Ag's filled d levels too high, so such a compound's gap is typically 0.6 to 1.1 eV too narrow, and can close."], "caution": "Some of these results are doubtful; see the notes after them.", "structure": {"cell": {"a": 5.789, "c": 11.952}, "sites": [["Cu", "2a", 0, 0, 0], ["Hg", "4d", 0, 0.5, 0.25], ["Ga", "2b", 0, 0, 0.5], ["Se", "8i", 0.2486, 0.2486, 0.1085]], "relaxed_in": "r²SCAN+rVV10", "starting_structure": "a calculated one, made by putting other elements into a structure from the Materials Project or the Crystallography Open Database and relaxing it with the learned potential PET-OMat"}, "values": {"filled_shells": {"Cu 3d": {"electrons_per_atom": 9.8, "centre_eV": -1.67, "lower_mark_eV": -3.2, "upper_mark_eV": -0.6}, "Hg 5d": {"electrons_per_atom": 10.0, "centre_eV": -7.05, "lower_mark_eV": -7.4, "upper_mark_eV": -5.7}, "Ga 4s": {"electrons_per_atom": 1.1, "centre_eV": -7.9, "lower_mark_eV": -14.1, "upper_mark_eV": -4.2}, "Ga 4p": {"electrons_per_atom": 1.7, "centre_eV": null, "lower_mark_eV": null, "upper_mark_eV": -2.1}, "Se 4p": {"electrons_per_atom": 4.8, "centre_eV": -3.28, "lower_mark_eV": -6.5, "upper_mark_eV": -0.9}}, "states_at_the_fermi_level_per_eV_per_atom": 0.003, "mean_states_per_eV_per_atom_in_ranges_from_the_fermi_level": {"−1.5 to 0 eV": 0.75, "−0.3 to 0 eV": 0.25, "0 to 0.3 eV": 0.001, "0 to 1.5 eV": 0.035}, "shares_at_the_fermi_level_percent": {"Se 4p": 60, "Cu 3d": 33, "Hg 5d": 4, "Ga 4p": 1, "the rest": 3}, "states_at_the_fermi_level_per_eV_per_atom_of_its_element": {"Cu 3d": 0.008, "Hg 5d": 0.0, "Ga 4s": 0.0, "Ga 4p": 0.0, "Se 4p": 0.004}}, "ground_state": {"method": "r²SCAN+rVV10", "program": "our DFT code", "energy_above_hull_meV_per_atom": 24, "magnetic_order": "none"}, "notes_on_the_results": {"notes": ["Part of Ga 4p lies far down, among the s bands, which pull its lower mark down to −13.6 eV, and can pull its centre too, which comes out at −6.55 eV, so neither is given as a value.", "Averaged over about 0.1 eV, the curve that gives the ranges' means has 0.043 at its own Fermi level, so the figures at the Fermi level depend much on how the states are smeared and sampled.", "Within 1.5 eV of the Fermi level the density of states, per eV and atom and averaged over about 0.1 eV, is highest (1.30) at −1.45 eV. It stays above half of that from −1.88 to −0.83 eV. Unaveraged, it is under 0.002, as in a gap or a very light band, from about +0.00 to +0.30 eV."]}, "run_times": {"this_property": ["Our DFT code, r²SCAN+rVV10 single point with density of states (8 atoms, 7×7×7 k-mesh, 13×13×13 k-mesh for the density of states): 34 s on 16 vCPUs (AMD EPYC)."]}}